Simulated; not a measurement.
{"formula": "Ba3CeAl2O8", "space_group": "P-3m1", "property": "refractive index and optical absorption", "method": {"name": "r²SCAN by independent particles, moved to HSE06's gap, without excitons, local fields, phonons or spin–orbit coupling", "program": "dft", "known_error": "In our tests on 54 crystals with direct gaps over 1.2 eV, it missed the refractive index measured below the gap by 3% on average, while Abbe numbers were about a quarter too high, and absorption near the edge was often only half the measured."}, "notes": ["r²SCAN misplaces the f levels of Ce, so the transitions from or to them are unreliable.", "The onsets share the error of HSE06's gap. In our three tests on gaps that end in an empty f level, HSE06 without spin–orbit coupling lay 0 to 1.1 eV above the measured optical gap.", "The remaining notes are on the crystal's structure and ground state.", "The gap in r²SCAN is typically 20 to 30% too narrow, by our tests."], "caution": "Some of these results are doubtful; see the notes after them.", "values": {"refractive_index_at_long_wavelengths": 1.88, "electronic_permittivity": 3.53, "refractive_index_at_589_nm": 1.92, "refractive_index_at_589_nm_by_polarisation": {"across c": 1.9, "along c": 1.96}, "birefringence_at_long_wavelengths": 0.059, "birefringence_at_589_nm": 0.064, "abbe_number": 27, "onset_of_direct_absorption_at_1_per_μm_eV": 3.62, "onset_above_band_gap_eV": 0.34, "onset_of_direct_absorption_at_10_per_μm_eV": 3.97, "direct_absorption_at_589_nm_per_μm": 0, "efficiency_of_an_ideal_solar_cell_0.5_μm_thick_by_direct_absorption_percent": 0.8}, "structure": {"cell": {"a": 5.897, "c": 7.512}, "sites": [["Ba", "1a", 0, 0, 0], ["Ba", "2d", "1/3", "2/3", 0.3224], ["Ce", "1b", 0, 0, 0.5], ["Al", "2d", "1/3", "2/3", 0.7802], ["O", "2d", "1/3", "2/3", 0.0073], ["O", "6i", 0.1735, 0.8265, 0.6824]], "relaxed_in": "r²SCAN", "starting_structure": "a calculated one from the Alexandria database"}, "ground_state": {"method": "r²SCAN", "program": "dft", "energy_above_hull_meV_per_atom": 55, "magnetic_order": "none"}, "notes_on_the_results": {"notes": ["Every transition is moved up by 1.55 eV, which makes the least direct gap 3.29 eV, as in HSE06. That is also its band gap, to within 0.02 eV.", "The transition across r²SCAN's least direct gap, at Γ, is forbidden or nearly so: its Kane energy 2|p|²/m is under 0.01 eV. The first transition at that point whose mean Kane energy is 1 eV or more lies 2.99 eV higher.", "Direct absorption that is under 1 per μm, but can still matter in a thick piece, begins at the least direct gap of 3.29 eV.", "The polarisations' onsets lie close together: their spread, from where one reaches 1 per μm to where all do, is 0.01 eV.", "Up to 10 eV, the mean ε₂, smoothed by 0.1 eV, has peaks of 1.6 at 4.8 eV, 1.0 at 5.9 eV and 4.6 at 8.9 eV.", "Spin–orbit coupling, which is left out, narrows the band gap by 0.08 eV, and may move the onsets by as much."]}, "run_times": {"this_property": ["HSE06 single point with band energies (14 atoms, 48 k-points, bands at 4 k-points): 99 s on 16 vCPUs (Intel Xeon).", "r²SCAN single point with independent-particle optics (14 atoms, 100 k-points, 122 bands, k·p interpolation between the k-points): 34 s on 4 vCPUs (Intel Xeon).", "r²SCAN single point with independent-particle optics (14 atoms, 100 k-points, 1 k-point for the optics, 49 empty bands): 15 s on 4 vCPUs (Intel Xeon).", "Together these used 30 vCPU-minutes."]}}